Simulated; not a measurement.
{"formula": "RbCuInBr6", "space_group": "P1", "property": "magnetic ground state among collinear orders", "method": {"name": "r²SCAN+U+rVV10 (U = 3 eV on Cu)", "program": "dft", "known_error": "It can choose the wrong order, or give one to a crystal that really has none, and on three antiferromagnets of divalent Cu in our tests, r²SCAN with a U made the strongest coupling 1.3 to 1.9 times the measured one. Its competing phases and elements may have used any of our builds. Put on one zero, their energies agreed within 0.13 meV per atom in nine of ten, but about one magnetic run in fifty ended in another state."}, "notes": ["The moments are spins alone, and a site's is that within a sphere whose radius is about 0.4 of its atom's shortest bond.", "A label such as Br1 counts that element's sites, in the structure's order.", "In our tests on five chlorides and bromides, the gap in r²SCAN with a U was up to 1.5 eV too narrow."], "caution": "Some of these results are doubtful; see the notes after them.", "values": {"magnetic_order": "antiferromagnetic", "kind_of_order_is_decided_in_this_method": true, "net_moment_μB_per_formula_unit": 0.0, "site_moments_μB": {"Cu": [0.48, -0.48], "Br1": [0.05, -0.05], "Br2": [0.07, -0.07], "Br3": [0.11, -0.11], "Br5": [0.1, -0.1]}, "list_of_orders": [{"order": "the ground state's order (spins opposed in all of the Cu–Cu pairs at 6.63 Å, none at 6.69 Å and none at 7.08 Å)", "energy_meV_per_magnetic_atom": -2.0}, {"order": "spins opposed in all of the Cu–Cu pairs at 6.63 Å, none at 6.69 Å and all at 7.08 Å", "energy_meV_per_magnetic_atom": -1.8}, {"order": "spins opposed in all of the Cu–Cu pairs at 6.63 Å, all at 6.69 Å and none at 7.08 Å", "energy_meV_per_magnetic_atom": -0.9}, {"order": "spins opposed in all of the Cu–Cu pairs at 6.63 Å, all at 6.69 Å and all at 7.08 Å", "energy_meV_per_magnetic_atom": -0.8}, {"order": "parallel spins", "energy_meV_per_magnetic_atom": 0}]}, "structure": {"cell": {"a": 6.63, "b": 6.685, "c": 7.085, "alpha": 94.12, "beta": 98.26, "gamma": 109.92}, "sites": [["Rb", "1a", 0, 0, 0], ["Cu", "1a", 0.2085, 0.6832, 0.5558], ["In", "1a", 0.5902, 0.3712, 0.4927], ["Br", "1a", 0.2704, 0.4687, 0.2857], ["Br", "1a", 0.336, 0.0679, 0.6811], ["Br", "1a", 0.5157, 0.6439, 0.7632], ["Br", "1a", 0.5731, 0.0867, 0.2218], ["Br", "1a", 0.8834, 0.7103, 0.366], ["Br", "1a", 0.9445, 0.4176, 0.7475]], "relaxed_in": "r²SCAN+U+rVV10 (U = 3 eV on Cu)", "starting_structure": "a calculated one from the Alexandria database"}, "ground_state": {"method": "r²SCAN+U+rVV10", "program": "dft", "energy_above_hull_meV_per_atom": 49}, "notes_on_the_results": {"notes": ["By their coarse meshes of k-points, the list's energies can be several meV off.", "The crystal's relaxation moved far from the starting structure.", "Spins are opposed in all of the Cu–Cu pairs at 6.63 Å and in none at 6.69 Å. The spins form alternating (100) layers, 6.1 Å apart. With its spins parallel, the net moment is 1.00 μB per formula unit, which counts the spin outside the spheres too.", "This is the lowest state found from 13 collinear starts. The list's distances and energies, per Cu, are from rougher runs with fewer k-points, on the structure relaxed from parallel spins. With the full k-points, and relaxed only where that promised a gain, this state lies 2.0 meV per Cu below parallel spins. Relaxing this order promised next to no gain, so its structure is the one to which the parallel start relaxed. The list leaves out further states, from 0.0 up.", "The electrons with a U may settle in several states, and this is the lowest that a search found in this cell."]}}